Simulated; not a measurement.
{"step": "BCl3* → BCl2* + Cl*", "face": "Mo(111)", "about": "Part of a network of reactions for the thermal atomic layer deposition of Mo on itself. The slab was cut from the crystal at rev-vdW-DF2's lattice (a = 3.149 Å), and is 9.7 Å thick, with its lowest 50% of atoms held. In rev-vdW-DF2 its surface energy is 8% above that of the lowest face that was tried, (110). In rev-vdW-DF2's tests of this slab with Cl, CO and an adatom, a finer k-mesh than the energies' moved an energy of adsorption by up to 0.03 eV (1.5%), a wider cell (where the site was the same) by 0.010 eV (0.6%), and more held layers by 0.06 eV (3.7%), where the percentages are of those energies' mean size.", "method": "Plane-wave PAW DFT in our DFT code. rev-vdW-DF2 made the structures and vibrations, from starts that learned potentials proposed, and r²SCAN+rVV10, optB88-vdW and RPBE are single points on those structures. optB88-vdW is close kin to rev-vdW-DF2, so their agreement shows little, and RPBE has no dispersion, so it binds large fragments too weakly. A star marks what is adsorbed. Each fragment is alone in its cell on a clean face, where a film that grows is crowded and rough. Energies are electronic, with no zero-point energy unless they say so. The slab is Mo84, with its lowest 42 atoms held, in a cell of 1.20 nm² by 25 Å, with a dipole correction. Its k-mesh is 2×2 shifted for structures and 3×3 shifted for energies, which are extrapolated from a Gaussian smearing of 0.2 eV. Each energy had a search for lower electronic states. rev-vdW-DF2's also tested for a magnet, and the other methods have spin only where it found one. Wavenumbers are with the slab held still, so by the reduced mass the stretch of a bond to one of its atoms is too low, by up to about half where that atom is much the lighter. Reactants and products are each at their lowest found, and apart, from runs that aren't among those timed here. Free molecules and solids were relaxed in rev-vdW-DF2 too, in cells and meshes of their own, and each method has one cutoff for them and the slab. Atoms count as bonded within 1.22 times the sum of their covalent radii plus 0.1 Å, and hollows of different stacking aren't told apart.", "search": "The learned potential PET-MAD began 18 scans and 40 guesses with the bonds half made, and refined the lowest, which it also tried at 24 other places. Another learned potential climbed from 32 copies of the lowest tops. DFT tried 2 of the lowest paths, and a lower one may exist. Moves between sites and conformers are taken to be faster than the step. One calculator jumped between all these structures, which is the likely cause of any warning on its trajectory's energy.", "known_errors": ["Against 15 barriers of small molecules on Ru, Rh, Ir and NiAl, derived from measurements (three are those of functionals that match molecular beams, one of them RPBE), the mean absolute error was 0.41 eV (46% of the mean size) in rev-vdW-DF2, 0.50 (55%) in r²SCAN+rVV10, 0.35 (39%) in optB88-vdW and 0.16 (18%) in RPBE. On average rev-vdW-DF2 put the 7 from the gas 0.56 eV (77%) too low, the 5 splittings on the surface 0.29 eV (31%) too low and the 3 recombinations 0.28 eV (22%) too high. In rev-vdW-DF2, 29 differences between them of over 0.2 eV (0.87 on average) were 58% off, and 86% had the right sign. So rev-vdW-DF2 missed our pass mark (0.2 eV and 25%, with differences under 50% off and 85% right in sign). RPBE met it. Trends between faces are barely tested. No measured case had a halogen, a precursor or a large ligand, or was on Mo or a silicide.", "A random 162 steps were searched again on PET-MAD alone, about three times as hard and from another seed. In rev-vdW-DF2 its top was over 0.1 eV lower (about 14% of a typical barrier) in 24, and that much higher in 11. Only 10 of the lower ones were converged saddles that lead to the products, and those were at most 0.5 eV lower.", "As a test of the program alone, VASP made r²SCAN+rVV10 single points on the same structures for 1099 steps of smaller fragments without spin. Its barriers differed from our DFT code's by a mean 0.004 eV (0.6% of their mean size), and by at most 0.03."], "outcome": "The top is a saddle that was converged on DFT's forces, with a negative curvature along its mode. DFT relaxations from its two sides gave the structures before and after it. Those could stop at 0.05 eV/Å, so either may be a shelf and no true minimum.", "top_above_the_reactants_eV": {"rev-vdW-DF2": 0.05, "r²SCAN+rVV10": 0.06, "optB88-vdW": 0.04, "RPBE": 0.03, "range": "0.03 eV, of values near zero (0.02 eV without RPBE)"}, "top_above_the_free_molecule_eV": {"rev-vdW-DF2": -2.53, "r²SCAN+rVV10": -2.83, "optB88-vdW": -2.58, "RPBE": -1.5, "range": "1.33 eV, 56% of their mean size (0.30 eV without RPBE)", "signs": "agree"}, "reaction_energy_eV": {"rev-vdW-DF2": -0.47, "r²SCAN+rVV10": -0.54, "optB88-vdW": -0.46, "RPBE": -0.47, "range": "0.08 eV, 16% of their mean size (0.08 eV without RPBE)", "signs": "agree"}, "rates": {"about": "By transition-state theory, at kT/h over the highest in free energy of the top and the two sides, with no tunnelling, diffusion or count of equivalent paths. Where two fragments meet, a constant is per site, and is to be multiplied by both coverages. The adsorbate's atoms vibrate harmonically on a rigid slab, with imaginary modes and those under 50 cm⁻¹ raised to that, which understates the entropy of what is loosely bound.", "°C": [200, 300, 400], "forward": {"rev-vdW-DF2_zero_point_change_to_the_top_eV": -0.01, "rev-vdW-DF2_prefactor_over_the_top_at_300_°C_per_s": "5.1e+12", "log10_rate_constant_per_s": {"rev-vdW-DF2": [12.3, 12.4, 12.5], "r²SCAN+rVV10": [12.2, 12.3, 12.4], "optB88-vdW": [12.4, 12.5, 12.5], "RPBE": [12.5, 12.6, 12.6], "range": [0.3, 0.3, 0.2], "range_without_RPBE": [0.2, 0.2, 0.1]}}, "backward": {"rev-vdW-DF2_zero_point_change_to_the_top_eV": 0.0, "rev-vdW-DF2_prefactor_over_the_top_at_300_°C_per_s": "1.3e+12", "log10_rate_constant_per_s": {"rev-vdW-DF2": [6.6, 7.6, 8.3], "r²SCAN+rVV10": [5.8, 6.9, 7.7], "optB88-vdW": [6.8, 7.7, 8.4], "RPBE": [6.8, 7.8, 8.4], "range": [1.0, 0.9, 0.7], "range_without_RPBE": [1.0, 0.8, 0.7]}}, "from_the_gas": {"about": "Of an ideal gas that is trapped at every collision, and then either leaves or takes this step, on 15 sites a nm².", "collisions_per_site_and_s_at_10_Pa": [7500.0, 6800.0, 6300.0], "log10_chance_per_collision": {"rev-vdW-DF2": [0.0, 0.0, 0.0], "r²SCAN+rVV10": [0.0, 0.0, 0.0], "optB88-vdW": [0.0, 0.0, 0.0], "RPBE": [0.0, 0.0, 0.0], "range": [0.0, 0.0, 0.0], "range_without_RPBE": [0.0, 0.0, 0.0]}}}, "in_rev-vdW-DF2": {"apart": {"BCl3*": "Cl to 1 Mo (×3); B to 1 Mo", "Cl*": "Cl to 3 Mo", "BCl2*": "Cl to 1 Mo (×2); B to 3 Mo"}, "along_the_path": {"before": {"eV_against_the_top_on_the_structures_mesh": -0.05, "parting_Cl1–B2_Å": 1.98, "bonded": "Cl to 1 Mo (×3); B to 1 Mo"}, "top": {"eV_against_the_top_on_the_structures_mesh": 0.0, "parting_Cl1–B2_Å": 2.3, "bonded": "Cl to 1 Mo (×3); B to 1 Mo"}, "after": {"eV_against_the_top_on_the_structures_mesh": -0.21, "parting_Cl1–B2_Å": 3.45, "bonded": "Cl to 1 Mo (×3); B to 3 Mo"}}, "at_the_top": {"bonds_to_the_slab_Å": {"Cl1–Mo(s)": [2.38], "B2–Mo(s)": [2.23], "Cl3–Mo(s)": [2.54], "Cl4–Mo(s)": [2.54]}, "own_bonds_Å": {"Cl1–B2": 2.3, "B2–Cl3": 1.91, "B2–Cl4": 1.91}, "bader_charge_e": -1.05, "bader_charges_e": {"Cl1": -0.53, "B2": 0.77, "Cl3": -0.65, "Cl4": -0.65}, "work_function_eV": {"clean": 4.27, "with_it": 4.47}, "d_band_centre_of_the_bonded_atoms_when_clean_eV": -0.12, "largest_move_of_a_slab_atom_Å": 0.15, "wavenumbers_cm-1": "168i 44 52 58 160 189 201 214 262 310 502 573", "structure_Å": "Cl1 0.00 0.00 2.50; B2 2.05 -0.39 1.53; Cl3 3.01 0.97 2.45; Cl4 2.44 -2.02 2.45; Mo(s) -0.43 0.08 0.15; Mo(s) 2.05 -0.39 -0.70; Mo(s) 3.77 1.56 0.10; Mo(s) 2.92 -2.84 0.10"}}, "notes": ["No barrier was sought between the gas and its adsorbed state."], "run_times": ["a search for a fragment's poses with the learned potential PET-MAD (88 atoms): 878 s on 16 vCPUs (Intel Xeon).", "a search for a step's saddles with the learned potential PET-MAD (88 atoms): 395 s on 16 vCPUs (AMD EPYC).", "rev-vdW-DF2 search for a saddle and its ends in our DFT code, with the learned potential PET-MAD choosing the steps (88 atoms): 877 s on 16 vCPUs (Intel Xeon).", "rev-vdW-DF2 relaxation of a slab in our DFT code (84 atoms): 71 s on 16 vCPUs (Intel Xeon).", "rev-vdW-DF2 single point on a slab in our DFT code, with a search for lower electronic states, 3 runs (84 to 88 atoms): 55 to 1,345 s each on 16 vCPUs (AMD EPYC, Intel Xeon).", "r²SCAN+rVV10 single point on a slab in our DFT code, with a search for lower electronic states, 2 runs (84 to 88 atoms): 183 to 461 s each on 16 vCPUs (AMD EPYC, Intel Xeon).", "optB88-vdW single point on a slab in our DFT code, with a search for lower electronic states, 2 runs (84 to 88 atoms): 81 to 272 s each on 16 vCPUs (Intel Xeon).", "RPBE single point on a slab in our DFT code, with a search for lower electronic states, 2 runs (84 to 88 atoms): 166 to 168 s each on 16 vCPUs (Intel Xeon).", "searches for saddles and their ends with a learned potential, and not DFT (88 atoms): 22 s on one shared H100.", "rev-vdW-DF2 force constants of an adsorbate by finite differences in our DFT code (88 atoms): 628 s on 16 vCPUs (AMD EPYC)."]}